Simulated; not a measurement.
{"material": "amorphous Ta₀.₆Al₀.₄O₁.₈N₀.₂ on GaN", "family": "amorphous insulators on GaN and silicon carbide", "design": {"channel": "GaN", "host": "Ta", "guest": "Al", "share": 0.4, "nitrogen": 0.1}, "what": "one cell of amorphous Ta₀.₆Al₀.₄O₁.₈N₀.₂", "formula": "Al14Ta21N7O63", "method": "Quenched from the melt with the learned potential PET-MAD, which also gave the vibrations, and relaxed with its cell in r²SCAN (our DFT code). The gap with vibrations is from one snapshot, so its difference from the gap at rest is noisy. A gap is at Γ. It passes over one filled level for every 20 anions, and up to as many empty ones that are spread over fewer than ten atoms. The optical permittivity is from r²SCAN in VASP.", "check_against_measurements": {"summary": "Barriers for holes were compared with 18 photoemission values from three groups, mostly of simple oxides on GaN. A change of insulator within one group's values was 0.63 eV off, against 1.03 eV for predicting no change, but among the metal oxides alone it was hardly better than predicting no change. Barriers for electrons failed the same check (1.6 eV off, no better than no change), and oxynitrides, the interface's own dipole and the other properties are unchecked.", "properties": {"barrier for holes": {"bar": "missed, with an error in a change of 0.63 eV, where 0.5 was allowed and predicting no change gives 1.03", "least_change_taken_as_resolved": "0.65 eV"}}, "failed": {"barrier for electrons": "an error in a change of 1.63 eV, against a bar of 0.50 and 1.60 for predicting no change"}}, "known_limit": "Against 12 measured cases on GaN and SiC, ten of this method's conduction edges were within about 0.8 eV, as often high as low. MgO's was about 3 eV too low, and that of an oxide of Al and Ti 1.5 eV too high. So a change in the barrier for electrons between insulators was no better than predicting none.", "caveats": ["By our own rule, a cell is partly crystallised if its cations' strongest Bragg peak is over half a perfect crystal's. Glassy ones have 0.15 to 0.4 of it, and some lie between.", "The hybrid's gaps of these glasses can miss those of real films by about 2 eV either way. Silica's is 9.9 eV against a measured 8.9 (Afanas'ev and Stesmans, 2000), and MgO's barriers on GaN are 2.3 eV for holes and 0.1 for electrons, against a measured 1.2 and 2.8 (Supardan and colleagues, 2019)."], "quench_ps": 14.4, "partly_crystallised": false, "density_g_cm3": 5.747, "optical_permittivity_zz": 3.59, "gap_ev": {"r2scan": 3.599, "hse06": 4.528, "dielectric_dependent_pbe0": 5.532, "dielectric_dependent_pbe0_with_vibrations": 5.504}, "cations": {"Al": {"anions_around": 4.357, "median_bond_angstrom": 1.791}, "Ta": {"anions_around": 5.286, "median_bond_angstrom": 1.951}}, "largest_force_left_ev_angstrom": 0.034, "structure_from_learned_potential": {"lattice_angstrom": [[11.53, 0.0, 0.0], [0.0, 11.53, 0.0], [0.0, 0.0, 11.53]], "sites_fractional": [["O", 0.8579, 0.1391, 0.2647], ["O", 0.3582, 0.3349, 0.1023], ["O", 0.1717, 0.8031, 0.6149], ["O", 0.6571, 0.5284, 0.7838], ["O", 0.4466, 0.7121, 0.7702], ["O", 0.0309, 0.278, 0.8442], ["O", 0.1288, 0.4453, 0.0808], ["Ta", 0.6175, 0.9117, 0.2271], ["Ta", 0.3921, 0.8407, 0.9001], ["O", 0.7774, 0.9456, 0.8188], ["Ta", 0.6803, 0.0101, 0.9296], ["O", 0.6742, 0.2882, 0.7157], ["N", 0.3802, 0.1811, 0.3296], ["Ta", 0.9871, 0.8286, 0.1576], ["Ta", 0.0165, 0.1436, 0.22], ["O", 0.2628, 0.3503, 0.4516], ["Al", 0.7486, 0.4022, 0.7865], ["O", 0.8346, 0.7734, 0.1787], ["O", 0.2341, 0.6674, 0.4321], ["O", 0.6116, 0.2352, 0.4654], ["Al", 0.0495, 0.777, 0.9078], ["Al", 0.3222, 0.9195, 0.173], ["Ta", 0.5732, 0.6323, 0.6965], ["O", 0.4411, 0.1356, 0.0914], ["N", 0.133, 0.0217, 0.8453], ["N", 0.3158, 0.7839, 0.2537], ["Ta", 0.4859, 0.2522, 0.9841], ["O", 0.3088, 0.892, 0.7614], ["O", 0.6596, 0.7604, 0.6598], ["N", 0.0567, 0.5468, 0.8178], ["Al", 0.1625, 0.0161, 0.0127], ["O", 0.3069, 0.9262, 0.0128], ["O", 0.7003, 0.323, 0.2333], ["O", 0.076, 0.7291, 0.2418], ["Ta", 0.1094, 0.3924, 0.4542], ["O", 0.6403, 0.0751, 0.2819], ["Al", 0.1637, 0.6557, 0.5653], ["N", 0.0523, 0.2869, 0.584], ["O", 0.675, 0.5387, 0.3031], ["Al", 0.1323, 0.9165, 0.719], ["O", 0.0809, 0.8801, 0.0251], ["O", 0.5852, 0.142, 0.9055], ["O", 0.8052, 0.1173, 0.973], ["Ta", 0.0339, 0.4151, 0.7222], ["Ta", 0.6503, 0.4692, 0.1558], ["Al", 0.2795, 0.4631, 0.0792], ["Al", 0.3445, 0.3122, 0.7198], ["O", 0.0345, 0.1101, 0.0509], ["O", 0.9958, 0.9717, 0.2262], ["O", 0.5, 0.5273, 0.1451], ["Ta", 0.9815, 0.1439, 0.5414], ["O", 0.9543, 0.7107, 0.0071], ["Ta", 0.6748, 0.8907, 0.5534], ["Ta", 0.3105, 0.1904, 0.185], ["O", 0.8305, 0.9016, 0.5798], ["O", 0.1972, 0.73, 0.8786], ["O", 0.4664, 0.9507, 0.2122], ["O", 0.0804, 0.5214, 0.5662], ["N", 0.6204, 0.0321, 0.6108], ["O", 0.6525, 0.8722, 0.392], ["O", 0.5347, 0.912, 0.898], ["O", 0.9154, 0.5352, 0.1774], ["Ta", 0.1729, 0.174, 0.841], ["Al", 0.8952, 0.9555, 0.7133], ["O", 0.4156, 0.7253, 0.0157], ["O", 0.2758, 0.6248, 0.6687], ["O", 0.8751, 0.4254, 0.7033], ["O", 0.1204, 0.5071, 0.3212], ["O", 0.5601, 0.5632, 0.5541], ["O", 0.2224, 0.037, 0.1742], ["Al", 0.1954, 0.6451, 0.282], ["Ta", 0.4356, 0.6789, 0.1734], ["O", 0.4686, 0.6549, 0.3513], ["O", 0.6888, 0.949, 0.0814], ["O", 0.2208, 0.4058, 0.7399], ["O", 0.0368, 0.0134, 0.6321], ["O", 0.5826, 0.7569, 0.1827], ["O", 0.416, 0.8024, 0.5381], ["Ta", 0.7018, 0.1745, 0.6065], ["O", 0.8221, 0.1915, 0.4782], ["O", 0.1518, 0.2507, 0.2222], ["Ta", 0.9117, 0.2377, 0.9757], ["O", 0.3098, 0.516, 0.9412], ["Ta", 0.4299, 0.293, 0.4417], ["O", 0.9985, 0.8489, 0.7797], ["O", 0.5973, 0.3526, 0.0369], ["O", 0.4861, 0.4192, 0.3672], ["O", 0.0432, 0.1146, 0.3976], ["O", 0.417, 0.314, 0.853], ["Ta", 0.7233, 0.1998, 0.3298], ["Al", 0.8482, 0.6437, 0.0941], ["Ta", 0.2188, 0.5713, 0.8223], ["Al", 0.3299, 0.7787, 0.6588], ["O", 0.4358, 0.3136, 0.6034], ["Al", 0.56, 0.547, 0.4004], ["O", 0.8156, 0.3516, 0.9141], ["O", 0.2432, 0.1662, 0.9854], ["O", 0.2906, 0.5749, 0.1821], ["O", 0.9915, 0.3388, 0.352], ["O", 0.727, 0.5658, 0.0533], ["Al", 0.3645, 0.7502, 0.4072], ["O", 0.8508, 0.1134, 0.6718], ["Ta", 0.0217, 0.4206, 0.1976], ["N", 0.9379, 0.2885, 0.128], ["O", 0.2723, 0.1786, 0.7161]]}, "structure_after_r2scan": {"lattice_angstrom": [[11.447, 0.412, -0.057], [0.412, 11.717, -0.011], [-0.057, -0.011, 11.397]], "sites_fractional": [["O", 0.8659, 0.1697, 0.2576], ["O", 0.3634, 0.3382, 0.1045], ["O", 0.167, 0.7954, 0.6213], ["O", 0.6495, 0.54, 0.7779], ["O", 0.4436, 0.7124, 0.779], ["O", 0.0244, 0.2774, 0.8434], ["O", 0.1408, 0.4554, 0.086], ["Ta", 0.643, 0.8906, 0.2222], ["Ta", 0.4061, 0.8452, 0.9014], ["O", 0.777, 0.9507, 0.809], ["Ta", 0.6877, 0.015, 0.9279], ["O", 0.6693, 0.2964, 0.7051], ["N", 0.3854, 0.1792, 0.324], ["Ta", 0.9803, 0.8401, 0.1663], ["Ta", 0.0238, 0.153, 0.2226], ["O", 0.2556, 0.3428, 0.4603], ["Al", 0.7374, 0.4081, 0.776], ["O", 0.8252, 0.787, 0.2011], ["O", 0.2352, 0.6648, 0.4337], ["O", 0.6086, 0.2357, 0.4531], ["Al", 0.038, 0.7873, 0.9172], ["Al", 0.3412, 0.9294, 0.1769], ["Ta", 0.5683, 0.6419, 0.6805], ["O", 0.4505, 0.1387, 0.0865], ["N", 0.1311, 0.0244, 0.8523], ["N", 0.3355, 0.8001, 0.264], ["Ta", 0.4863, 0.2584, 0.9796], ["O", 0.2981, 0.8841, 0.7682], ["O", 0.6609, 0.7617, 0.6537], ["N", 0.0454, 0.534, 0.8325], ["Al", 0.1618, 0.013, 0.0181], ["O", 0.3094, 0.9282, 0.0152], ["O", 0.6625, 0.2968, 0.2071], ["O", 0.0783, 0.7407, 0.2488], ["Ta", 0.1008, 0.3944, 0.4598], ["O", 0.6756, 0.05, 0.2809], ["Al", 0.1613, 0.6516, 0.5677], ["N", 0.0433, 0.2888, 0.5831], ["O", 0.6763, 0.5001, 0.3013], ["Al", 0.1345, 0.9162, 0.7266], ["O", 0.0772, 0.8839, 0.034], ["O", 0.5872, 0.1465, 0.8982], ["O", 0.8067, 0.1171, 0.976], ["Ta", 0.0233, 0.4155, 0.7273], ["Ta", 0.6489, 0.4596, 0.1421], ["Al", 0.2912, 0.4743, 0.0866], ["Al", 0.3347, 0.2994, 0.7127], ["O", 0.0355, 0.1148, 0.0548], ["O", 0.9921, 0.9821, 0.2299], ["O", 0.4981, 0.5266, 0.1431], ["Ta", 0.9822, 0.1468, 0.5409], ["O", 0.935, 0.7356, 0.0171], ["Ta", 0.6883, 0.8906, 0.5538], ["Ta", 0.3151, 0.1931, 0.1763], ["O", 0.8454, 0.8992, 0.5763], ["O", 0.1749, 0.7169, 0.8814], ["O", 0.4913, 0.9476, 0.1996], ["O", 0.074, 0.5268, 0.5681], ["N", 0.6272, 0.0359, 0.6039], ["O", 0.6599, 0.8602, 0.3955], ["O", 0.539, 0.9203, 0.8941], ["O", 0.9271, 0.5542, 0.1815], ["Ta", 0.1718, 0.1713, 0.8431], ["Al", 0.8977, 0.9638, 0.7088], ["O", 0.4279, 0.7328, 0.019], ["O", 0.2703, 0.6127, 0.6785], ["O", 0.8645, 0.4335, 0.6972], ["O", 0.1215, 0.5054, 0.3251], ["O", 0.5718, 0.5513, 0.5485], ["O", 0.2287, 0.0435, 0.1775], ["Al", 0.1852, 0.6343, 0.2894], ["Ta", 0.4399, 0.6858, 0.1806], ["O", 0.4738, 0.6449, 0.3523], ["O", 0.7022, 0.935, 0.0703], ["O", 0.2122, 0.4004, 0.7372], ["O", 0.0443, 0.0163, 0.6317], ["O", 0.5954, 0.7422, 0.1877], ["O", 0.4168, 0.765, 0.5566], ["Ta", 0.6977, 0.1773, 0.6001], ["O", 0.8193, 0.1867, 0.4724], ["O", 0.1525, 0.2581, 0.2163], ["Ta", 0.9062, 0.2396, 0.9714], ["O", 0.3155, 0.5162, 0.9434], ["Ta", 0.4245, 0.2879, 0.4394], ["O", 0.9986, 0.8612, 0.7854], ["O", 0.5917, 0.3681, 0.0068], ["O", 0.4654, 0.4182, 0.3701], ["O", 0.052, 0.12, 0.3967], ["O", 0.4026, 0.3049, 0.8497], ["Ta", 0.716, 0.1917, 0.318], ["Al", 0.8383, 0.6581, 0.1072], ["Ta", 0.2078, 0.5622, 0.8297], ["Al", 0.3207, 0.7618, 0.6745], ["O", 0.4368, 0.2883, 0.6042], ["Al", 0.56, 0.5256, 0.3972], ["O", 0.8039, 0.3492, 0.9042], ["O", 0.2434, 0.1694, 0.9886], ["O", 0.2914, 0.5912, 0.185], ["O", 0.9909, 0.3473, 0.3472], ["O", 0.7318, 0.5671, 0.0629], ["Al", 0.3668, 0.7405, 0.4144], ["O", 0.852, 0.1171, 0.6699], ["Ta", 0.0263, 0.4258, 0.1928], ["N", 0.9379, 0.3081, 0.1156], ["O", 0.267, 0.1698, 0.7135]]}, "run_times": ["r²SCAN and HSE06 on the channel's crystal in our DFT code (4 atoms): 11 s on 16 vCPUs (Intel Xeon).", "melt, quench and vibrations of the glass with PET-MAD, 6 runs (105 atoms): 2,579 to 3,092 s each on 4 vCPUs (AMD EPYC).", "r²SCAN relaxation of the glass in our DFT code, 6 runs (105 atoms): 155 to 717 s each on 16 vCPUs (AMD EPYC, Intel Xeon).", "levels of the glass in our DFT code, once with HSE06 and twice with dielectric-dependent PBE0, 6 runs (105 atoms): 257 to 639 s each on 16 vCPUs (AMD EPYC, Intel Xeon).", "melt and quench of the insulator on the channel with PET-MAD, 10 runs (291 atoms): 627 to 2,263 s each on 16 vCPUs (AMD EPYC, Intel Xeon).", "r²SCAN relaxation of the stack in our DFT code, 10 runs (381 atoms): 380 to 1,365 s each on 16 vCPUs (AMD EPYC, Intel Xeon)."]}